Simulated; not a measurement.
{"formula": "Na3Tl3MgI8", "space_group": "R-3m", "property": "Bader charges", "method": {"name": "r²SCAN+rVV10, with Bader's analysis of the density", "program": "our DFT code", "known_error": "In our tests on over 100 crystals, our DFT code's and VASP's mean charges of an element differed by 0.01 e in the median, and by about 0.3 e at most, in perchlorates, where our DFT code's match a calculation with all the electrons."}, "notes": ["A Bader charge is not an oxidation state: in a salt it's usually smaller, and in an alloy it also counts how the atoms share the space.", "Our own script averages the atoms' charges, and gives any maximum of the density on a bond between two like atoms of a non-metal or metalloid to those atoms.", "The values leave out spin–orbit coupling.", "The remaining notes are on the crystal's structure and ground state.", "Without spin–orbit coupling, the gap in r²SCAN+rVV10 of a halide of Tl or Pb is typically about 10% too narrow.", "With spin–orbit coupling a gap in r²SCAN+rVV10 is usually too narrow, so it needn't be nearer the real one than the gap without."], "structure": {"cell": {"a": 9.099, "c": 24.241}, "sites": [["Na", "9d", 0.5, 0, 0.5], ["Tl", "9e", 0.5, 0, 0], ["Mg", "3b", 0, 0, 0.5], ["I", "6c", 0, 0, 0.2405], ["I", "18h", 0.1557, 0.8443, 0.5694]], "relaxed_in": "r²SCAN+rVV10", "starting_structure": "a calculated one from the Alexandria database"}, "values": {"mean_charges_e": {"Na": 0.86, "Tl": 0.6, "Mg": 1.68, "I": -0.76}, "mean_basin_volumes_Å3": {"Na": 10.2, "Tl": 33.7, "Mg": 6.8, "I": 52.1}}, "ground_state": {"method": "r²SCAN+rVV10", "program": "our DFT code", "energy_above_hull_meV_per_atom": 36, "magnetic_order": "none"}, "notes_on_the_results": {"notes": ["The basins leave out 4% of the cell, where the density is under 0.001 electrons per bohr³."]}, "run_times": {"this_property": ["Our DFT code, r²SCAN+rVV10 single point with Bader charges (15 atoms, 4×4×4 k-mesh): 57 s on 4 vCPUs (Intel Xeon)."]}}